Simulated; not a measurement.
{"formula": "Sr3Ce2UAs6", "space_group": "C2/m", "property": "electric field gradients and quadrupole couplings", "method": {"name": "r²SCAN+rVV10", "program": "dft", "known_error": "In our tests on 74 crystals, none a known magnet or with a U, 83 quadrupole couplings lay typically 10% from the measured ones, but small ones can be far off, and in four salts with nearly degenerate d orbitals Fe's Mössbauer splittings were mostly 1.6 to 3 times too large."}, "notes": ["The gradients are for atoms at rest. Vzz is the tensor's principal value of largest size. A coupling is the size of eQVzz/h, for the isotope's tabulated quadrupole moment Q (Stone, IAEA, INDC(NDS)-0833, 2021). A site's number counts its element's sites in the structure's order.", "Spin–orbit coupling is left out, which can move the gradients at and beside Ce and U. In our tests it moved some heavy elements' by next to nothing, and Bi's in Bi₂Se₃ by over half.", "The gradients are those of the magnetic state, whose order, uneven filling of the orbitals or slight distortion can give a site a gradient or an asymmetry that the structure's symmetry forbids. Where it makes a site's atoms differ, the largest is given. An NQR line leaves out the hyperfine field of that order, which would split it.", "The remaining notes are on the crystal's structure and ground state.", "r²SCAN leaves the 4f electron of trivalent Ce at the Fermi level, which can make an insulator a metal. A partly filled 4f shell has several states in r²SCAN, and a calculation can end in one that is up to 0.1 eV per atom above the lowest.", "A partly filled 5f shell has several states in r²SCAN, and a calculation can end in one that is up to 0.1 eV per atom above the lowest, with another gap and another ranking of the magnetic orders. In our tests, r²SCAN's volumes for metals with moments on uranium ran from 4% too small to 7% too large.", "r²SCAN+rVV10 can give a metal moments that are too large, or that the real one lacks, and can choose the wrong order."], "caution": "Some of these results are doubtful; see the notes after them.", "structure": {"cell": {"a": 7.445, "b": 12.894, "c": 7.503, "beta": 109.33}, "sites": [["Sr", "2a", 0, 0, 0], ["Sr", "4g", 0, 0.3311, 0], ["Ce", "4h", 0, 0.1663, 0.5], ["U", "2d", 0, 0.5, 0.5], ["As", "4i", 0.2528, 0, 0.7199], ["As", "8j", 0.2341, 0.3393, 0.7206]], "relaxed_in": "r²SCAN+rVV10", "starting_structure": "a calculated one from the Alexandria database"}, "values": {"sites": {"Sr1": {"Vzz_1e21_V_per_m2": -2.77, "asymmetry": 0.88, "isotope": "87Sr", "quadrupole_coupling_size_MHz": 20.4, "highest_NQR_line_MHz": 3.18}, "Sr2": {"Vzz_1e21_V_per_m2": -2.16, "asymmetry": 0.15, "isotope": "87Sr", "quadrupole_coupling_size_MHz": 15.9, "highest_NQR_line_MHz": 2.64}, "Ce": {"Vzz_1e21_V_per_m2": null}, "U": {"Vzz_1e21_V_per_m2": null}, "As1": {"Vzz_1e21_V_per_m2": 1.1, "asymmetry": 0.51, "Vzz_axis": "at 45° to its shortest bond (to U)", "isotope": "75As", "quadrupole_coupling_size_MHz": 8.29, "highest_NQR_line_MHz": 4.32}, "As2": {"Vzz_1e21_V_per_m2": 1.23, "asymmetry": 0.44, "Vzz_axis": "at 46° to its shortest bond (to U)", "isotope": "75As", "quadrupole_coupling_size_MHz": 9.27, "highest_NQR_line_MHz": 4.78}}}, "ground_state": {"method": "r²SCAN+rVV10", "program": "dft", "energy_above_hull_meV_per_atom": 0, "magnetic_order": "antiferromagnetic"}, "notes_on_the_results": {"notes": ["In 10²¹ V/m², Vzz comes out as +3.41 (asymmetry 0.01) at Ce and +6.6 (asymmetry 0.13) at U. That isn't given as a value, since the f shell may be partly filled, and this calculation can't be relied on for which of its orbitals are filled.", "By Löwdin's projections, As1's p orbital along the axis of Vzz holds 1.28 electrons, and the two across it 1.29 each on average; As2's p orbital along the axis of Vzz holds 1.29 electrons, and the two across it 1.29 each on average. These counts move charge from anions to cations, so they compare only between sites with like neighbours, and to about 0.03 electron. In our tests an imbalance of under 0.2 electron followed the gradient poorly.", "At Sr1 and Sr2, a coarser mesh of k-points may change the gradient by up to a quarter, or by 0.04 × 10²¹ V/m² where it is small.", "Where the asymmetry is near 1, Vzz's sign and axis say little.", "The remaining notes are on the crystal's structure and ground state.", "One compound that might be among its lowest competing phases, Ce₅UAs₆ (from Alexandria, space group C2/m, with 12 atoms in its primitive cell), went uncalculated, so the energy above the hull may be too low.", "The ground state's moments on uranium are the spins alone, without the orbital moments that spin–orbit coupling brings. The real moments on uranium, and their order, may be quite different, and in many such metals they vanish.", "The ground state's Fermi level lies less than 0.1 eV above a gap of about 0.5 eV, with 2 electrons between them for every 24 atoms, and less than 0.1 eV below a gap of about 0.4 eV, with 2 holes between them for every 24 atoms. DFT can miss strong correlation in the 5f bands of uranium, so the real states at the Fermi level may be quite different."]}, "run_times": {"this_property": ["r²SCAN+rVV10 single point with electric field gradients, 2 runs (24 atoms, spin-polarised): 4.9 min (144 k-points) and 8.3 min (300 k-points) on 16 vCPUs (Intel Xeon).", "r²SCAN+rVV10 single point (24 atoms, 144 k-points, spin-polarised): 5.1 min on 16 vCPUs (Intel Xeon).", "Together these used 4.9 vCPU-hours."]}}